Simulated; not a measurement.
{"formula": "BaPaO3", "space_group": "Pm-3m", "property": "infrared spectrum", "method": {"name": "PBEsol+U (U = 4 eV on Pa), from the harmonic vibrations at Γ and the Born charges", "program": "dft", "known_error": "In our tests of r²SCAN on 200 measured infrared and Raman lines of 41 crystals, half of the frequencies were within 1.6% and nine in ten within 7%, soft ones worst, but no intensity was compared with a measurement; none of those tests was on a magnet or was in PBEsol+U."}, "notes": ["By symmetry, the optical modes are 3T1u, seen in infrared spectra alone; and T2u, seen in neither.", "Only a few kinds of bond are examined in naming a mode's motion, so it may also stretch others.", "The lines are at their harmonic, transverse frequencies, and a negative one is imaginary. Stability away from Γ wasn't calculated. Intensities are areas, averaged over directions and for a mole of the formula as it's written. A relative one has the largest as 100, and is null where symmetry forbids the line. Only the main shares of the kinetic energy are given.", "The remaining notes are on the crystal's structure and ground state.", "A real form can lie above another if it is made at high pressure or temperature. DFT can also misrank two forms, as r²SCAN puts rutile above anatase, and hcp Co above bcc.", "Few compounds of Pa have been made, so a missing competing phase is likelier than usual.", "A partly filled 5f shell has several states in r²SCAN, and a calculation can end in one that is up to 0.1 eV per atom above the lowest, with another gap and another ranking of the magnetic orders.", "r²SCAN puts the filled 5f levels of protactinium too high and the empty ones too low, so the real gap may be much wider than r²SCAN's, as it was by 1.5 to 2 eV in our tests of three dioxides.", "The ground state's two gaps alone don't show whether spin–orbit coupling has inverted the bands.", "With spin–orbit coupling a gap in r²SCAN is usually too narrow, unless the bands are inverted, so it needn't be nearer the real one than the gap without.", "r²SCAN can choose the wrong magnetic order, or give one to a crystal that really has none."], "caution": "Some of these results are doubtful; see the notes after them.", "structure": {"cell": {"a": 4.49}, "sites": [["Ba", "1a", 0, 0, 0], ["Pa", "1b", 0.5, 0.5, 0.5], ["O", "3c", 0, 0.5, 0.5]], "relaxed_in": "r²SCAN", "starting_structure": "a calculated one from the Materials Project"}, "values": {"infrared_active_lines": 3, "strongest_line_cm-1": null, "as_calculated_for_the_unstable_structure": {"strongest_line_cm-1": 485, "its_intensity_km_per_mol": 3863, "total_intensity_km_per_mol": 5371, "highest_polar_longitudinal_frequency_cm-1": 646, "lines": [{"frequency_cm-1": -105, "symmetry": "T1u", "relative_intensity": 30, "raman_active": false, "kinetic_energy": "O 57%, Ba 40%"}, {"frequency_cm-1": 42, "symmetry": "T2u", "relative_intensity": null, "raman_active": false, "kinetic_energy": "O 100%"}, {"frequency_cm-1": 140, "symmetry": "T1u", "relative_intensity": 9, "raman_active": false, "kinetic_energy": "Pa 37%, O 35%, Ba 27%"}, {"frequency_cm-1": 485, "symmetry": "T1u", "relative_intensity": 100, "raman_active": false, "kinetic_energy": "O 96%", "motion": "stretches Pa–O"}]}}, "ground_state": {"method": "r²SCAN", "program": "dft", "energy_above_hull_meV_per_atom": 57, "magnetic_order": "antiferromagnetic"}, "notes_on_the_results": {"notes": ["In r²SCAN the gap is under 0.3 eV, so the crystal was relaxed again in PBEsol+U, with a U of 4 eV on Pa. These results are for that crystal, and the structure that is given is the one from which it began. The new cell is 0.5% larger, and its gap on the k-mesh is 1.95 eV.", "No line or strength counts as a value, since the structure is unstable.", "The Born charges, as means over directions and each element's atoms, are 2.81 for Ba, 4.97 for Pa and −2.59 for O. A line's dipole needn't follow from the mean Born charges, since their principal values run from −4.69 to −1.54 for O.", "An imaginary frequency means that in PBEsol+U the crystal would distort along that vibration. Moving the atoms along the vibration at 105i cm⁻¹ would lower the space group to P4mm, R3m or Amm2, or further, depending on how its components are combined.", "Spin–orbit coupling may invert the bands, and these values, which leave it out, could then be far off.", "The remaining notes are on the crystal's structure and ground state.", "The crystal lies 57 meV per atom above another structure of this formula, one built by analogy with a form of BaUO₃, in space group Pnma.", "The ground state's moments on protactinium are the spins alone, without the orbital moments that spin–orbit coupling brings. The real moments on protactinium, and their order, may be quite different, or they may vanish."]}, "run_times": {"this_property": ["PBEsol+U single point, 5 runs (10 atoms, spin-polarised): from 6 s (4×4×4 k-mesh) to 13 s (6×6×6 k-mesh) on 4 vCPUs (AMD EPYC), summing to 38 s.", "PBEsol+U search for the lowest filling of the orbitals, 2 runs (10 atoms, 16 k-points, spin-polarised, light settings): 5 s each on 4 vCPUs (AMD EPYC).", "PBEsol+U relaxation (10 atoms, 4×4×4 k-mesh, spin-polarised, 4 steps): 16 s on 4 vCPUs (AMD EPYC).", "PBEsol+U single point with band energies, 2 runs (10 atoms, 6×6×6 k-mesh, spin-polarised): 13 s (bands at 15 k-points) and 15 s (bands at 33 k-points) on 4 vCPUs (AMD EPYC).", "PBEsol+U DFPT Γ-point phonons, permittivity and Born charges with their ground state (10 atoms, 5×5×5 k-mesh, 6×6×6 k-mesh for the field's response in a reduced basis, 10×10×10 k-mesh for the sum of the electric susceptibility, spin-polarised): 2.1 min on 16 vCPUs (AMD EPYC).", "Together these used 39 vCPU-minutes."]}}